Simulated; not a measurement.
{"formula": "HfZrO4", "space_group": "P2_1", "property": "point defect", "of": {"defect": "Zr on Hf's site"}, "method": {"name": "r²SCAN supercell at one k-point, searched from several starting structures in PBEsol, relaxed in VASP, given its energies by single points in our DFT code, corrected for its size, and set against HSE06's band edges, with VASP's changes of energy in a larger supercell of 192 atoms", "program": "VASP 6.6.1 for the supercells' structures, with our DFT code for their energies, our DFT code for the band edges and the permittivity, and pydefect 0.10.1 for the correction", "known_error": "This sort of defect wasn't checked systematically, but donors' levels deeper than 0.1 eV were 0.4 eV from measured ones on average, and anion vacancies' 0.6 eV; formation energies were 0.5 eV off for Schottky and Frenkel pairs, nearly all in halides, and a like calculation of neutral oxygen vacancies was 0.8 eV off; those tests had no larger supercell. All those tests but the oxygen vacancies' had VASP's energies for the supercells, and not our DFT code's. The cells weren't relaxed again in our DFT code, which would usually change the energies only slightly."}, "notes": ["Charges from +2 to −4 were calculated, in a supercell of 96 atoms whose images lie 10.5 Å apart. There, at one mean-value k-point, away from Γ, VASP relaxed 59 defect structures with PBEsol, and then, with r²SCAN, the best at each charge that the defect held. A relaxation stops, often at its first step in the second functional, once it is predicted to gain under 4 meV more in the first or 8 meV in the second, and that gain is counted. One that runs out of steps may have up to 50 meV left. The size correction (after Kumagai and Oba) uses a static permittivity of 20 to 26 by axis.", "Where Zr has a partly filled d or f shell, its levels are less sure, since r²SCAN misplaces such a shell.", "The remaining notes are on the crystal's structure and ground state.", "The gap in r²SCAN is typically 20 to 30% too narrow, by our tests."], "caution": "Some of these results are doubtful; see the notes after them.", "values": {"host_band_gap_eV": 5.71, "stable_charges": [0], "further_charges_may_be_stable": true, "transition_levels": [], "formation_energy_with_fermi_level_at_valence_band_top_eV": {"0": -0.01}, "formation_energy_with_fermi_level_in_mid_gap_eV": -0.01, "growth_for_these_energies": {"favours_the_defect": "most", "chemical_potentials_from_elements_at_0_K_eV": {"Zr": -0.4, "Hf": -0.57}, "in_equilibrium_with": ["the phases into which the crystal would decompose, in its place", "solid ZrO₂ from the Materials Project"]}}, "structure": {"cell": {"a": 5.051, "b": 5.078, "c": 5.267, "beta": 90.03}, "sites": [["Hf", "2a", 0.2324, 0, 0.032], ["Zr", "2a", 0.2341, 0.5011, 0.4687], ["O", "2a", 0.0367, 0.2498, 0.7327], ["O", "2a", 0.0386, 0.7501, 0.7709], ["O", "2a", 0.428, 0.1387, 0.3662], ["O", "2a", 0.4338, 0.6433, 0.133]], "relaxed_in": "r²SCAN", "starting_structure": "an ordered model of a disordered alloy, made by putting other elements into a structure from the Materials Project or the Crystallography Open Database and relaxing it with the learned potential PET-OMat"}, "ground_state": {"method": "r²SCAN", "program": "our DFT code", "energy_above_hull_meV_per_atom": 19, "magnetic_order": "none"}, "notes_on_the_results": {"notes": ["Aligned by the mean electrostatic potential, HSE06's valence-band top lies 0.72 eV below r²SCAN's, and its conduction-band bottom 0.42 eV above r²SCAN's, whose gap is 4.57 eV with the supercell's settings. These values leave out spin–orbit coupling, which narrows the ground state's gap by 0.03 eV. Unless it is said below, a deep level stays put while those edges move, so its depth changes by that edge's shift.", "The formation energies and levels are from single points in our DFT code with r²SCAN, at the same k-point, on the structures that VASP relaxed: the perfect cell's and the defect's at charges of +2, 0, −1, −2, −3 and −4, and also as the trapped hole distorts it. The elements' energies are our DFT code's too, as the chemical potentials are. The structures, the spins, the orbitals that decide which states count, the changes in the larger supercell and the relaxation that follows a capture are VASP's. So are r²SCAN's own gap and band edges above, and the energy by which the perfect crystal traps a carrier, which therefore compares only roughly with the energies here.", "With r²SCAN, VASP also relaxed the states that are stable or nearly so in a larger supercell, of 192 atoms whose images lie 14.3 Å apart, and corrected them likewise. That changed their energies by +0.02 eV at +2, +0.01 eV at +1 with the hole trapped, 0.00 eV at 0, 0.00 eV at −1, +0.03 eV at −2 and −0.11 eV at −3. The results include those changes, while the structures, the relaxation that follows a capture and any other state's energy are the first cell's. Counting from the valence-band top, the first cell alone gave (+2/+1) unsettled at 0.52 eV; (+1/0) at 0.56 eV; (0/−2) at 5.28 eV. Not all of that is settled.", "The charges' crossing (+2/0) lies 0.53 eV above the valence-band top.", "At a charge of 0, it has 7 O at 2.04 to 2.26 Å, where Hf had 7 O at 2.03 to 2.25 Å. At a charge of +2, it has 7 O at 2.00 to 2.28 Å, where Hf had 7 O at 2.03 to 2.25 Å, and lies 0.3 Å off the site, and one O atom has moved 0.9 Å off its site. At a charge of −2, it has 7 O at 2.10 to 2.49 Å, where Hf had 7 O at 2.03 to 2.25 Å. At a charge of +1 the defect has the localised hole. 67% of its orbital is on one O, with 9% on another O nearby. The first O's bond to Hf, of 2.03 Å, lengthens by 0.09 Å, and its 2 bonds to Zr, of 2.16 Å, lengthen by 0.12 Å.", "These energies put the crystal 19 meV per atom above its competing phases of other formulas, which is within the functional's error, so it is taken as level with them, which narrows the chemical potentials' range or fixes them.", "The following capture's numbers are only for information, and aren't settled, since the energy of one of its two charges isn't. At a charge of +1 the defect can capture an electron from the conduction-band bottom, which frees 5.16 eV. The atoms then move, by 2.6 amu^½ Å in mass-weighted distance, and give 1.00 eV to phonons, so the emission peaks at 4.16 eV. Of that relaxation, 0.29 eV is the correction for the cell's size, mostly for the ions' polarisation beyond it. The motion and its forces are only those within the cell. By the forces that set off that motion, the phonons' mean energy is 52 meV, and so the Huang–Rhys factor is 19. That makes the band 0.54 eV wide at half its height in the cold, and 0.61 eV at 300 K. The two states' parabolas cross 4.3 eV up, which is the classical barrier to capture without light. Any error in HSE06's gap passes into these energies.", "At a charge of −2, but for the move of the conduction-band bottom to HSE06's, electrons are bound hardly more deeply than in the perfect crystal, if at all, and may lie on the host. So that charge isn't counted. A hole traps itself beside it by 0.56 eV, and in the perfect crystal by 0.58 eV, both by VASP, so the defect hardly binds it, and the energy and levels at a charge of +1 aren't counted. Whether a charge more positive than 0 is stable isn't known, since that turns on an energy that this method can't give. Whether a charge more negative than 0 is stable isn't known, since that turns on an energy that this method can't give.", "These numbers aren't settled, and are only for information. With the Fermi level at the valence-band top, the formation energy came out at −1.07 eV at a charge of +2, −0.56 eV at +1, 5.32 eV at −1, 10.58 eV at −2, 16.36 eV at −3 and 22.50 eV at −4. A localised carrier's energy is from an orbital of the distorted cell without it, and moves with its band edge from r²SCAN to HSE06. Counted from the valence-band top, the runs put the level (+2/+1) at 0.51 eV, the level (+1/0) at 0.55 eV and the level (0/−2) at 5.29 eV.", "O₂ is taken as no richer than at 1000 K and 1 bar, and all else is at 0 K. When neutral it costs about nothing, so it mixes freely with the host.", "An electron that might trap itself beside it wasn't sought. This Zr has no valence electron left to give once the defect's charge is 0, so at +2 the further holes are on the host's atoms, some of which may have formed a new bond. Only the nearest neighbours are listed, so longer bonds may be left out. HSE06 often makes so wide a gap too narrow, by a few tenths of an eV or, in the widest, by over 2 eV, so levels may lie further from one edge or both than is given, and one just inside the true gap may be missed. The edges' error also passes into the formation energies of charged states, and of those with a shallow or localised carrier."]}, "run_times": {"this_property": ["Our DFT code, r²SCAN single point, 9 runs: from 17 s (12 atoms, 90 k-points) to 97 s (96 atoms, 1 k-point, spin-polarised, charged cell) on 4 vCPUs (Intel Xeon), summing to 8.2 min.", "Our DFT code, HSE06 single point with band energies (12 atoms, 36 k-points, bands at 9 k-points): 2.0 min on 16 vCPUs (AMD EPYC).", "Our DFT code, r²SCAN single point with band energies, 2 runs (12 atoms, 128 k-points): 21 s (bands at 4 k-points) and 26 s (bands at 18 k-points) on 4 vCPUs (Intel Xeon).", "Our DFT code, r²SCAN DFPT Γ-point phonons, permittivity and Born charges with their ground state (12 atoms, 90 k-points, 90-point k-mesh for the density and further k-points of its own for the field's response): 1.8 min on 4 vCPUs (Intel Xeon 6975P-C).", "pydefect, finite-size charge corrections, 76 runs: 2 to 5 s each on 4 vCPUs (AMD EPYC), summing to 3.2 min.", "Its runs, timed or not, include those on the perfect crystal, and any on an element, but not those behind its hull of competing phases."]}}